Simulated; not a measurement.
{"formula": "Sr2CaPt4Ge3", "space_group": "P-4m2", "property": "Bader charges", "method": {"name": "r²SCAN, with Bader's analysis of the density", "program": "our DFT code", "known_error": "In our tests on over 100 crystals, our DFT code's and VASP's mean charges of an element differed by 0.01 e in the median, and by about 0.3 e at most, in perchlorates, where our DFT code's match a calculation with all the electrons."}, "notes": ["Sites are numbered by element in the order of the structure's list, and are given only where an element's atoms differ by 0.05 e or more.", "A Bader charge is not an oxidation state: in a salt it's usually smaller, and in an alloy it also counts how the atoms share the space.", "Our own script averages the atoms' charges, and gives any maximum of the density on a bond between two like atoms of a non-metal or metalloid to those atoms.", "Electrons between the atoms, as in an electride, count as an atom's unless the density has a maximum there.", "The values leave out spin–orbit coupling."], "values": {"mean_charges_e": {"Sr": 1.43, "Ca": 1.3, "Pt": -1.12, "Ge": 0.11}, "charges_of_unlike_sites_e": {"Pt1": -0.85, "Pt2": -0.89, "Pt3": -1.37, "Ge1": -0.35, "Ge2": 0.34}, "mean_basin_volumes_Å3": {"Sr": 18.2, "Ca": 12.7, "Pt": 26.2, "Ge": 18.5}}, "structure": {"cell": {"a": 4.389, "c": 10.869}, "sites": [["Sr", "2g", 0, 0.5, 0.2648], ["Ca", "1a", 0, 0, 0], ["Pt", "1c", 0.5, 0.5, 0.5], ["Pt", "1d", 0, 0, 0.5], ["Pt", "2g", 0, 0.5, 0.844], ["Ge", "1b", 0.5, 0.5, 0], ["Ge", "2g", 0, 0.5, 0.6181]], "relaxed_in": "r²SCAN", "starting_structure": "a calculated one from the Alexandria database"}, "ground_state": {"method": "r²SCAN", "program": "our DFT code", "energy_above_hull_meV_per_atom": 102, "magnetic_order": "none"}, "run_times": {"this_property": ["Our DFT code, r²SCAN single point with Bader charges (10 atoms, 432 k-points): 34 s on 4 vCPUs (AMD EPYC)."]}}